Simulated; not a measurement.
{"formula": "BaSb3", "space_group": "C2/m", "property": "vacancy", "of": {"defect": "Sb vacancy", "site": ["Sb", "8j", 0.1381, 0.2216, 0.7984], "charge": 0}, "method": {"name": "r²SCAN+rVV10 supercell, relaxed in a fixed cell", "program": "dft", "known_error": "In 25 pure metals the vacancy's energy was 0.3 eV from the measured one on average and up to 1.1 eV off; no alloy or metallic compound was checked, and of magnetic compounds only two oxides, whose O vacancies were 0.3 and 0.9 eV too high."}, "notes": ["It is in a supercell of 48 atoms that repeats every 10.8 Å.", "Its cell was run without spin, so no moment was looked for.", "In the compound the chemical potential of Sb is at most its element's, and wherever it is lower, the vacancy costs less by as much.", "An element's sites are numbered in the order in which the structure lists them.", "The values leave out spin–orbit coupling."], "values": {"formation_energy_with_its_atom_put_in_its_element_eV": 1.11, "the_same_with_no_atom_moved_eV": 1.32, "element_as": "rhombohedral Sb (space group R-3m)", "change_of_net_moment_muB": null}, "structure": {"cell": {"a": 10.831, "b": 8.559, "c": 6.502, "beta": 112.53}, "sites": [["Ba", "4i", 0.1636, 0, 0.323], ["Sb", "4i", 0.4877, 0, 0.7733], ["Sb", "8j", 0.1381, 0.2216, 0.7984]], "relaxed_in": "r²SCAN+rVV10", "starting_structure": "a calculated one from the Materials Project"}, "ground_state": {"method": "r²SCAN+rVV10", "program": "dft", "energy_above_hull_meV_per_atom": 0, "magnetic_order": "none"}, "notes_on_the_results": {"notes": ["Of the sites that DFT relaxed, the cheapest is Sb2.", "Relaxing moves the nearest atoms: 2 Sb by up to 0.21 Å inwards.", "A learned potential (PET-OMat) gave DFT its first guesses, and found no other low minimum by pushing the atoms around this vacancy. Also relaxed: Sb1 from its first guess, 0.56 eV higher (its largest move is Sb's 1.03 Å and its shortest new contact is Sb–Sb at 3.20 Å); Sb1 from the undistorted crystal, 0.59 eV higher (its largest move is Sb's 0.79 Å and its shortest new contact is Sb–Sb at 3.37 Å). That comparison is only on the relaxation's coarser k-points."]}, "run_times": {"this_property": ["The learned potential PET-OMat, relaxations of a supercell with a vacancy (47 atoms, 2 defect positions): 43 s on 16 vCPUs (AMD EPYC).", "r²SCAN+rVV10 relaxation in a fixed cell, 4 runs (12 k-points): from 63 s (47 atoms, 6 steps) to 88 s (47 atoms, 7 steps) on 16 vCPUs (AMD EPYC), summing to 4.9 min.", "r²SCAN+rVV10 single point, 4 runs: from 30 s (47 atoms, 12 k-points) to 4.6 min (47 atoms, 108 k-points) on 16 vCPUs (AMD EPYC), summing to 6.3 min.", "r²SCAN+rVV10 single point (8 atoms, 72 k-points): 11 s on 4 vCPUs (AMD EPYC).", "Together these used 3.2 vCPU-hours.", "Its runs, timed or not, include those on the perfect crystal, but not any shared ones behind its element's energy."]}}